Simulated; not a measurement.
{"formula": "Pd2AuZn", "space_group": "Fm-3m", "property": "plasma frequency and Fermi velocity", "method": {"name": "r²SCAN", "program": "The DFT code and BoltzTraP2 26.3.1", "known_error": "In our tests on 28 metals, its plasma frequencies missed the measured ones by 13% in the median and were mostly too high, most of all in the magnets Fe and FeSn, at 1.7 and 2.6 times the measured."}, "notes": ["BoltzTraP2 interpolated the bands from 120 irreducible k-points. The sums over the Fermi surface are at 300 K, without spin–orbit coupling. The plasma frequency is Drude's, unscreened. All electrons are taken to have one mean free path λ, which isn't calculated. Correlations that make electrons heavier are left out."], "values": {"plasma_frequency_eV": 5.69, "rms_fermi_velocity_1e5_m_per_s": 8.52, "resistivity_times_mean_free_path_1e-16_ohm_m2": 15.3}, "structure": {"cell": {"a": 6.253}, "sites": [["Pd", "8c", 0.25, 0.25, 0.25], ["Au", "4a", 0, 0, 0], ["Zn", "4b", 0.5, 0.5, 0.5]], "relaxed_in": "r²SCAN", "starting_structure": "a calculated one from the Materials Project"}, "ground_state": {"method": "r²SCAN", "program": "dft", "energy_above_hull_meV_per_atom": 51, "magnetic_order": "none"}, "notes_on_the_results": {"notes": ["On their own k-mesh, these sums have 0.26 states per eV and atom at the Fermi level.", "The remaining notes are on the crystal's structure and ground state.", "The crystal lies 51 meV per atom above another structure of this formula, one from Alexandria in space group P4/mmm."]}, "run_times": {"this_property": ["r²SCAN single point with band energies, 3 runs (4 atoms, 9×9×9 k-mesh): from 5 s (bands at 56 k-points) to 8 s (bands at 320 k-points) on 4 vCPUs (Intel Xeon), summing to 19 s.", "BoltzTraP2, band interpolation and Boltzmann transport, 2 runs (4 atoms, 3 bands): 8 s (56 irreducible k-points) and 8 s (120 irreducible k-points) on 4 vCPUs (AMD EPYC).", "Together these used 2.3 vCPU-minutes."]}}